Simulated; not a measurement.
{"molecule": "TiCp2Cl2", "what": "The cross section and rate for the ionisation of dichlorobis(cyclopentadienyl)titanium by electrons, with its polarisability, in the gas", "formula": "C10H10Cl2Ti", "ligands": {"Cp": "cyclopentadienyl"}, "about": "Each species is calculated as one molecule in vacuum, in its lowest form found. Molecules are chosen to fill series, and some have never been made.", "series": ["The ions of MCp2Cl2, in the gas", "The ions of TiCl2X2, in the gas", "The ions of TiCpₙCl2, in the gas", "The ions of TiCp₄₋ₙClₙ, in the gas", "The ions of TiCp2Clₙ, in the gas"], "method": {"structure": "The lowest form found of the neutral, a singlet, from starts that the learned potential OrbMol-v2 proposed. It was relaxed in ωB97X-D3(BJ), in PySCF.", "cross_section": "The binary-encounter-Bethe (BEB) model of Kim and Rudd (Phys. Rev. A 50, 3954), a formula with no fitted constant, on the binding and kinetic energies of Hartree–Fock orbitals from PySCF 2.15.1. Those are in def2-TZVP. The level with the largest share (98%) of the orbital that ωB97X-D3(BJ)'s ion lacks is moved to ωB97M-V's vertical ionisation energy, as is any that lies above that, and the others keep Hartree–Fock's energies, which are often too deep. The rates depend strongly on those levels, so they're rougher than the peak. It's the total over all the ions that a collision gives, but leaves out excitation followed by autoionisation. Orbitals of like energies are listed together. Atoms beyond Ne have that basis uncontracted, and SBKJC core potentials, after Huo and Kim (Chem. Phys. Lett. 319, 576). Ionisation from those cores is left out.", "on_G₀W₀'s_levels": "The same sum, on ωB97X-D3(BJ)'s orbitals in that basis, with their binding energies from PySCF's G₀W₀ (density-fitted, by analytic continuation), and with no level moved. Each estimates a band of the photoelectron spectrum, without spin–orbit coupling, though beyond about 20 eV a real band often breaks up into satellites. Levels that DFT puts deeper than 40 eV only keep DFT's energies, and are marked so. A level's make-up is Löwdin's, in the free atoms' orbitals.", "dipole_and_polarisability": "ωB97M-V without its VV10 term, in PySCF, with all electrons in x2c-TZVPPall and diffuse functions. The polarisability is the electronic part alone, from the dipole in small static fields."}, "checks_against_measurements": ["On 1 measured peak cross section of a transition metal's compound, BEB on Hartree–Fock's levels is off by 0.30 Å² (2.0%), but that is too few to judge. BEB on G₀W₀'s levels is off by 9.7%.", "The rates, and the cross sections away from the peak, aren't checked.", "On 23 measured first photoelectron bands of transition metals' compounds (mostly closed shells), G₀W₀ is off by a mean of 0.25 eV (2.6%) and at most 0.7 eV, which passes the limit of 5% that was set beforehand. Their deeper levels aren't checked.", "On 16 measured polarisabilities (of hydrides, halides, three metallocenes and OsO4), ωB97M-V is off by a mean of 0.31 Å³ (3.6%), which passes the limit of 6% that was set beforehand, as do its trends. It had no case like this one, so this counts as unchecked."], "vertical_ionisation_energy_eV": {"ωB97M-V": 8.5, "PBE0-D3(BJ)": 8.18, "r²SCAN-D4": 8.0, "B2GP-PLYP-D3(BJ)": 8.37}, "Hartree–Fock_orbitals_[binding_eV,kinetic_eV,electrons]": [[8.7, 35.7, 2, "moved to the ionisation energy"], [9.3, 35.6, 2], [9.6, 31.2, 2], [10.6, 34.4, 2], [11.2, 26.4, 2], [11.8, 24.1, 2], [11.9, 26.7, 4], [12.4, 28.5, 2], [12.5, 24.9, 2], [14.8, 28.2, 2], [15.1, 36.7, 8], [15.8, 34.2, 8], [16.3, 24.2, 2], [20.0, 26.6, 4], [20.9, 35.9, 8], [27.0, 39.9, 8], [27.7, 19.6, 2], [27.9, 17.6, 2], [32.9, 38.5, 4], [52.8, 66.4, 6], [83.2, 37.6, 2], [306.4, 435.9, 20]], "BEB_cross_section_Å²": {"10 eV": 0.43, "12 eV": 1.69, "15 eV": 4.96, "20 eV": 11.3, "30 eV": 20.7, "50 eV": 28.6, "70 eV": 30.3, "100 eV": 29.4, "200 eV": 23.3, "500 eV": 13.7, "1000 eV": 8.27}, "its_peak": {"eV": 74, "Å²": 30.3}, "BEB_rate_coefficient_for_Maxwellian_electrons_m³_per_s": {"kT = 2 eV": {"value": 9.5e-16, "with_the_methods'_highest_and_lowest_ionisation_energies": [9.5e-16, 1.1e-15]}, "kT = 3 eV": {"value": 7e-15, "with_the_methods'_highest_and_lowest_ionisation_energies": [7e-15, 7.5e-15]}, "kT = 5 eV": {"value": 4.3e-14, "with_the_methods'_highest_and_lowest_ionisation_energies": [4.3e-14, 4.4e-14]}, "kT = 10 eV": {"value": 2.1e-13, "with_the_methods'_highest_and_lowest_ionisation_energies": [2.1e-13, 2.2e-13]}}, "on_G₀W₀'s_levels": {"G₀W₀_levels_[binding_eV,kinetic_eV,electrons,make-up]": [[8.5, 37.0, 2, "56% C 2p, 35% Cl 3p"], [8.9, 35.4, 2, "49% Cl 3p, 42% C 2p"], [9.2, 30.4, 2, "56% Cl 3p, 39% C 2p"], [10.0, 37.7, 2, "74% C 2p"], [10.3, 30.9, 2, "46% C 2p, 42% Cl 3p"], [10.8, 26.5, 2, "78% Cl 3p"], [10.9, 30.7, 4, "52% Cl 3p, 30% C 2p"], [11.3, 31.1, 2, "81% Cl 3p"], [11.4, 26.0, 2, "85% Cl 3p"], [13.6, 35.7, 8, "78% C 2p"], [13.6, 37.7, 2, "76% C 2p, 20% H 1s"], [14.2, 34.6, 6, "73% C 2p, 23% H 1s"], [14.4, 25.4, 2, "84% C 2p"], [14.4, 35.1, 2, "70% C 2p, 26% H 1s"], [18.0, 27.3, 4, "55% C 2p, 29% H 1s"], [18.5, 36.6, 8, "50% C 2p, 24% C 2s"], [23.0, 40.6, 8, "50% C 2s, 27% C 2p"], [23.2, 19.1, 4, "74% Cl 3s"], [27.6, 39.4, 4, "62% C 2s, 24% C 2p"], [45.2, 65.3, 6, "98% Ti 3p", "DFT's"], [70.5, 37.1, 2, "96% Ti 3s", "DFT's"], [280.4, 435.4, 20, "99% C 1s", "DFT's"]], "BEB_cross_section_Å²": {"10 eV": 0.589, "12 eV": 2.61, "15 eV": 6.89, "20 eV": 14.5, "30 eV": 25.3, "50 eV": 33.6, "70 eV": 35.1, "100 eV": 33.8, "200 eV": 26.5, "500 eV": 15.4, "1000 eV": 9.29}, "its_peak": {"eV": 70, "Å²": 35.1}, "BEB_rate_coefficient_for_Maxwellian_electrons_m³_per_s": {"kT = 2 eV": 1.3e-15, "kT = 3 eV": 9.4e-15, "kT = 5 eV": 5.5e-14, "kT = 10 eV": 2.6e-13}, "agreement": "Its first level, at 8.48 eV, is within 1% of ωB97M-V's vertical ionisation energy. Its peak is 16% above that on Hartree–Fock's levels, and its rate at kT = 3 eV is 35% above theirs."}, "in_ωB97M-V": {"dipole_moment_D": 5.2, "mean_polarisability_Å³": 24.6}, "atoms_in_ωB97X-D3(BJ)_Å": "Ti 0.000 0.000 0.000; C -0.441 -0.645 -2.258; C -1.164 0.534 -1.998; C -2.130 0.246 -0.994; C -1.985 -1.104 -0.626; C -0.909 -1.652 -1.382; H 0.388 -0.744 -2.953; H -0.981 1.509 -2.445; H -2.823 0.962 -0.556; H -2.583 -1.632 0.114; H -0.536 -2.673 -1.330; C 1.431 -0.163 1.886; C 0.166 0.214 2.374; C -0.754 -0.814 2.057; C -0.028 -1.869 1.435; C 1.313 -1.460 1.313; H 2.329 0.451 1.893; H -0.080 1.166 2.836; H -1.817 -0.808 2.289; H -0.439 -2.819 1.100; H 2.112 -2.013 0.824; Cl 2.054 0.263 -1.046; Cl -0.357 2.263 0.367", "run_times": ["ωB97X-D3(BJ) relaxations of a neutral species, with its vibrations, and its single points in four functionals and with spin–orbit coupling, and its ions at that structure, its Hartree–Fock orbitals and its dipole in small fields, in PySCF (23 atoms): 1,853 s on 16 vCPUs (AMD EPYC).", "ωB97X-D3(BJ) single points of a neutral and its cation, with the neutral's Hartree–Fock orbitals and G0W0 levels, in PySCF (23 atoms): 450 s on 16 vCPUs (AMD EPYC)."]}